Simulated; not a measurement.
{"formula": "TlGaAl2Cl8", "space_group": "P-3m1", "property": "effective masses", "method": {"name": "r²SCAN+rVV10 without spin–orbit coupling or phonons, as the bare bands' conductivity masses, averaged over each edge's carriers at 300 K", "program": "The DFT code and BoltzTraP2 26.3.1", "known_error": "In our tests against HSE06 with spin–orbit coupling, r²SCAN's mean masses were 8% off for the electrons of 12 semiconductors and 13% off for the holes of nine, which were mostly too light."}, "notes": ["A carrier's mass is the harmonic mean over directions.", "The distance to the next band is the least at one k-point, among the states within 0.1 eV of the edge.", "Spin–orbit coupling on its heavy atoms can change the masses markedly.", "The remaining notes are on the crystal's structure and ground state.", "Without spin–orbit coupling, the gap in r²SCAN+rVV10 of a halide of Tl or Pb is typically about 10% too narrow."], "caution": "Some of these results are doubtful; see the notes after them.", "structure": {"cell": {"a": 7.055, "c": 9.366}, "sites": [["Tl", "1a", 0, 0, 0], ["Ga", "1b", 0, 0, 0.5], ["Al", "2d", "1/3", "2/3", 0.187], ["Cl", "2d", "1/3", "2/3", 0.9603], ["Cl", "6i", 0.1687, 0.8313, 0.2688]], "relaxed_in": "r²SCAN+rVV10", "starting_structure": "a calculated one from the Alexandria database"}, "values": {"electron_mass_mₑ": 0.89, "electron_masses_by_direction_mₑ": {"in the ab plane": 0.62, "along c": 8.0}, "electron_density_of_states_mass_mₑ": 1.7, "effective_density_of_conduction_states_at_300_K_per_cm3": 5.8e+19, "conduction_bottom_at": "A", "distance_to_the_next_conduction_band_eV": 0.25, "hole_mass_mₑ": 2.9, "hole_masses_by_direction_mₑ": {"in the ab plane": 6.1, "along c": 1.4}, "hole_density_of_states_mass_mₑ": 5.4, "effective_density_of_valence_states_at_300_K_per_cm3": 3.1e+20, "valence_top_at": "K", "distance_to_the_next_valence_band_eV": 0.43}, "ground_state": {"method": "r²SCAN+rVV10", "program": "dft", "energy_above_hull_meV_per_atom": 76, "magnetic_order": "none"}, "notes_on_the_results": {"notes": ["With spin–orbit coupling the conduction bottom is at Γ, so the electrons' masses may differ from these."]}, "run_times": {"this_property": ["r²SCAN+rVV10 single point with band energies (12 atoms, 36 k-points, bands at 24 k-points): 14 s on 4 vCPUs (Intel Xeon).", "r²SCAN+rVV10 single point with band energies, 4 runs (12 atoms, 36 k-points): from 7 s (bands at 251 k-points) to 23 s (bands at 320 k-points) on 16 vCPUs, summing to 62 s.", "BoltzTraP2, band interpolation and Boltzmann transport (12 atoms, 5 bands, 382 irreducible k-points): 3 s on 4 vCPUs (AMD EPYC).", "Together these used 18 vCPU-minutes."]}}